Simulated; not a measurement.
{"formula": "FeAlO(PO4)", "space_group": "P2_1/c", "property": "Bader charges", "method": {"name": "r²SCAN+U (U = 2.5 eV on Fe), with Bader's analysis of the density", "program": "our DFT code", "known_error": "In our tests on over 100 crystals, our DFT code's and VASP's mean charges of an element differed by 0.01 e in the median, and by about 0.3 e at most, in perchlorates, where our DFT code's match a calculation with all the electrons."}, "notes": ["Sites are numbered by element in the order of the structure's list, and are given only where an element's atoms differ by 0.05 e or more.", "A Bader charge is not an oxidation state: in a salt it's usually smaller, and in an alloy it also counts how the atoms share the space.", "Our own script averages the atoms' charges, and gives any maximum of the density on a bond between two like atoms of a non-metal or metalloid to those atoms.", "The remaining notes are on the crystal's structure and ground state.", "In our tests on oxides, the gap in r²SCAN with a U missed measured ones by 0.5 eV on average, and was about as often too wide as too narrow.", "r²SCAN+U can choose the wrong magnetic order, or give one to a crystal that really has none."], "caution": "The crystal's structure or ground state is in some doubt; see the notes after the results.", "structure": {"cell": {"a": 7.137, "b": 10.545, "c": 5.499, "beta": 98.01}, "sites": [["Fe", "4e", 0.0179, 0.1445, 0.1064], ["Al", "4e", 0.3578, 0.174, 0.5533], ["P", "4e", 0.2218, 0.5975, 0.9317], ["O", "4e", 0.0878, 0.6801, 0.0596], ["O", "4e", 0.1205, 0.5492, 0.683], ["O", "4e", 0.2689, 0.2221, 0.2554], ["O", "4e", 0.2837, 0.0173, 0.5961], ["O", "4e", 0.3954, 0.6757, 0.8899]], "relaxed_in": "r²SCAN+U (U = 2.5 eV on Fe)", "starting_structure": "a calculated one from the Materials Project"}, "values": {"mean_charges_e": {"Fe": 1.52, "Al": 2.59, "P": 3.91, "O": -1.6}, "charges_of_unlike_sites_e": {"O1": -1.55, "O2": -1.54, "O3": -1.64, "O4": -1.64, "O5": -1.64}, "mean_basin_volumes_Å3": {"Fe": 11.0, "Al": 3.5, "P": 2.7, "O": 16.2}}, "ground_state": {"method": "r²SCAN+U", "program": "our DFT code", "energy_above_hull_meV_per_atom": 0, "magnetic_order": "antiferromagnetic", "kind_of_order_is_decided_in_this_method": false}, "notes_on_the_results": {"notes": ["The basins leave out 4% of the cell, where the density is under 0.001 electrons per bohr³.", "The remaining notes are on the crystal's structure and ground state.", "The magnetic order is undecided, since the lowest states are too close to rank with confidence.", "The gap depends on the order: in r²SCAN+U and on the same k-points, another state, with a net moment of 4.0 μB per formula unit, has a gap that is 0.15 eV narrower."]}, "run_times": {"this_property": ["Our DFT code, r²SCAN+U single point with Bader charges (32 atoms, 108 k-points, spin-polarised): 1.8 min on 16 vCPUs (AMD EPYC)."]}}